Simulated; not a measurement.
{"material": "amorphous Al₀.₈Ca₀.₂O₁.₂N₀.₁₃ on GaN", "family": "amorphous insulators on GaN and silicon carbide", "design": {"channel": "GaN", "host": "Al", "guest": "Ca", "share": 0.2, "nitrogen": 0.1}, "what": "one periodic stack of amorphous Al₀.₈Ca₀.₂O₁.₂N₀.₁₃ and GaN(0001), with two interfaces", "formula": "Al44Ca11Ga120H18N128O74", "method": "Quenched from the melt with the learned potential PET-MAD, and partly relaxed in r²SCAN with the channel's inner planes held. The barriers use this stack's line-up, HSE06 edges for the channel, and dielectric-dependent PBE0 edges for the vibrating glass. The channel is two mirrored halves, whose backs are capped with hydrogen and face each other across a gap.", "check_against_measurements": {"summary": "Barriers for holes were compared with 18 photoemission values from three groups, mostly of simple oxides on GaN. A change of insulator within one group's values was 0.63 eV off, against 1.03 eV for predicting no change, but among the metal oxides alone it was hardly better than predicting no change. Barriers for electrons failed the same check (1.6 eV off, no better than no change), and oxynitrides, the interface's own dipole and the other properties are unchecked.", "properties": {"barrier for holes": {"bar": "missed, with an error in a change of 0.63 eV, where 0.5 was allowed and predicting no change gives 1.03", "least_change_taken_as_resolved": "0.65 eV"}}, "failed": {"barrier for electrons": "an error in a change of 1.63 eV, against a bar of 0.50 and 1.60 for predicting no change"}}, "known_limit": "Against 12 measured cases on GaN and SiC, ten of this method's conduction edges were within about 0.8 eV, as often high as low. MgO's was about 3 eV too low, and that of an oxide of Al and Ti 1.5 eV too high. So a change in the barrier for electrons between insulators was no better than predicting none.", "caveats": ["By our own rule, a cell is partly crystallised if its cations' strongest Bragg peak is over half a perfect crystal's. Glassy ones have 0.15 to 0.4 of it, and some lie between.", "The hybrid's gaps of these glasses can miss those of real films by about 2 eV either way. Silica's is 9.9 eV against a measured 8.9 (Afanas'ev and Stesmans, 2000), and MgO's barriers on GaN are 2.3 eV for holes and 0.1 for electrons, against a measured 1.2 and 2.8 (Supardan and colleagues, 2019)."], "against_photoemission": "This very pair wasn't compared. In the check's Al₂O₃ on GaN, the insulator's conduction edge over the channel's valence edge is 0.13 eV above the median of 3 series of measurements (whose values span 0.8 eV), and the barrier for holes is within 0.1 eV of the median of 2 series of measurements (whose values span 0.8 eV). Nitrogen moves the valence edge, and this design may miss by another amount.", "quench_ps": 13.8, "partly_crystallised": false, "strongest_bragg_peak_of_the_cations": 0.299, "barriers_ev": {"electrons": 1.784, "holes": 1.195}, "r2scan_gap_at_one_k_point_ev": 1.404, "largest_force_left_ev_angstrom": 0.09, "structure_from_learned_potential": {"lattice_angstrom": [[9.567, 5.524, 0.0], [-9.567, 5.524, 0.0], [0.0, 0.0, 47.251]], "sites_fractional": [["Ga", 0.9984, 0.5007, 0.5902], ["Ga", 0.1664, 0.8346, 0.595], ["Ga", 0.9956, 0.9906, 0.5963], ["Ga", 0.1676, 0.3292, 0.5916], ["Ga", 0.3323, 0.6663, 0.5971], ["Ga", 0.3321, 0.1646, 0.5938], ["Ga", 0.4979, 0.5023, 0.5941], ["Ga", 0.6653, 0.8305, 0.5928], ["Ga", 0.4972, 0.9949, 0.5927], ["Ga", 0.6621, 0.3272, 0.5983], ["Ga", 0.8204, 0.6591, 0.5921], ["Ga", 0.8328, 0.1648, 0.5899], ["N", 0.1673, 0.669, 0.581], ["N", 0.3311, 0.9976, 0.5795], ["N", 0.1613, 0.1576, 0.5807], ["N", 0.3295, 0.5001, 0.5802], ["N", 0.4977, 0.8284, 0.5801], ["N", 0.5013, 0.3338, 0.582], ["N", 0.6616, 0.6655, 0.5782], ["N", 0.8351, 0.9978, 0.5802], ["N", 0.6646, 0.1668, 0.5802], ["N", 0.8257, 0.4926, 0.5804], ["N", 0.9947, 0.8259, 0.5814], ["N", 0.0006, 0.3329, 0.5789], ["Ga", 0.1685, 0.6683, 0.5392], ["Ga", 0.3329, 0.9996, 0.5388], ["Ga", 0.1658, 0.1646, 0.5391], ["Ga", 0.3336, 0.5013, 0.5391], ["Ga", 0.4993, 0.832, 0.5391], ["Ga", 0.5011, 0.3339, 0.5399], ["Ga", 0.6656, 0.6664, 0.538], ["Ga", 0.834, 0.9988, 0.5387], ["Ga", 0.6656, 0.1676, 0.5388], ["Ga", 0.831, 0.4981, 0.5389], ["Ga", 0.9998, 0.8327, 0.5394], ["Ga", 0.0007, 0.3335, 0.5378], ["N", 0.0, 0.5, 0.5253], ["N", 0.1667, 0.8333, 0.5253], ["N", 0.0, 0.0, 0.5253], ["N", 0.1667, 0.3333, 0.5253], ["N", 0.3333, 0.6667, 0.5253], ["N", 0.3333, 0.1667, 0.5253], ["N", 0.5, 0.5, 0.5253], ["N", 0.6667, 0.8333, 0.5253], ["N", 0.5, 0.0, 0.5253], ["N", 0.6667, 0.3333, 0.5253], ["N", 0.8333, 0.6667, 0.5253], ["N", 0.8333, 0.1667, 0.5253], ["Ga", 0.0, 0.5, 0.4839], ["Ga", 0.1667, 0.8333, 0.4839], ["Ga", 0.0, 0.0, 0.4839], ["Ga", 0.1667, 0.3333, 0.4839], ["Ga", 0.3333, 0.6667, 0.4839], ["Ga", 0.3333, 0.1667, 0.4839], ["Ga", 0.5, 0.5, 0.4839], ["Ga", 0.6667, 0.8333, 0.4839], ["Ga", 0.5, 0.0, 0.4839], ["Ga", 0.6667, 0.3333, 0.4839], ["Ga", 0.8333, 0.6667, 0.4839], ["Ga", 0.8333, 0.1667, 0.4839], ["N", 0.1667, 0.6667, 0.4703], ["N", 0.3333, 1.0, 0.4703], ["N", 0.1667, 0.1667, 0.4703], ["N", 0.3333, 0.5, 0.4703], ["N", 0.5, 0.8333, 0.4703], ["N", 0.5, 0.3333, 0.4703], ["N", 0.6667, 0.6667, 0.4703], ["N", 0.8333, 1.0, 0.4703], ["N", 0.6667, 0.1667, 0.4703], ["N", 0.8333, 0.5, 0.4703], ["N", 0.0, 0.8333, 0.4703], ["N", 1.0, 0.3333, 0.4703], ["Ga", 0.1667, 0.6667, 0.4289], ["Ga", 0.3333, 1.0, 0.4289], ["Ga", 0.1667, 0.1667, 0.4289], ["Ga", 0.3333, 0.5, 0.4289], ["Ga", 0.5, 0.8333, 0.4289], ["Ga", 0.5, 0.3333, 0.4289], ["Ga", 0.6667, 0.6667, 0.4289], ["Ga", 0.8333, 1.0, 0.4289], ["Ga", 0.6667, 0.1667, 0.4289], ["Ga", 0.8333, 0.5, 0.4289], ["Ga", 0.0, 0.8333, 0.4289], ["Ga", 1.0, 0.3333, 0.4289], ["N", 0.0, 0.5, 0.4154], ["N", 0.1667, 0.8333, 0.4154], ["N", 0.0, 0.0, 0.4154], ["N", 0.1667, 0.3333, 0.4154], ["N", 0.3333, 0.6667, 0.4154], ["N", 0.3333, 0.1667, 0.4154], ["N", 0.5, 0.5, 0.4154], ["N", 0.6667, 0.8333, 0.4154], ["N", 0.5, 0.0, 0.4154], ["N", 0.6667, 0.3333, 0.4154], ["N", 0.8333, 0.6667, 0.4154], ["N", 0.8333, 0.1667, 0.4154], ["Ga", 0.0, 0.5, 0.3739], ["Ga", 0.1667, 0.8333, 0.3739], ["Ga", 0.0, 0.0, 0.3739], ["Ga", 0.1667, 0.3333, 0.3739], ["Ga", 0.3333, 0.6667, 0.3739], ["Ga", 0.3333, 0.1667, 0.3739], ["Ga", 0.5, 0.5, 0.3739], ["Ga", 0.6667, 0.8333, 0.3739], ["Ga", 0.5, 0.0, 0.3739], ["Ga", 0.6667, 0.3333, 0.3739], ["Ga", 0.8333, 0.6667, 0.3739], ["Ga", 0.8333, 0.1667, 0.3739], ["N", 0.1667, 0.6667, 0.3604], ["N", 0.3333, 1.0, 0.3604], ["N", 0.1667, 0.1667, 0.3604], ["N", 0.3333, 0.5, 0.3604], ["N", 0.5, 0.8333, 0.3604], ["N", 0.5, 0.3333, 0.3604], ["N", 0.6667, 0.6667, 0.3604], ["N", 0.8333, 1.0, 0.3604], ["N", 0.6667, 0.1667, 0.3604], ["N", 0.8333, 0.5, 0.3604], ["N", 0.0, 0.8333, 0.3604], ["N", 1.0, 0.3333, 0.3604], ["H", 0.3333, 1.0, 0.3388], ["H", 0.1667, 0.1667, 0.3388], ["H", 0.3333, 0.5, 0.3388], ["H", 0.5, 0.8333, 0.3388], ["H", 0.6667, 0.6667, 0.3388], ["H", 0.6667, 0.1667, 0.3388], ["H", 0.8333, 0.5, 0.3388], ["H", 0.0, 0.8333, 0.3388], ["H", 1.0, 0.3333, 0.3388], ["Ga", 0.0079, 0.5059, 0.001], ["Ga", 0.1724, 0.8401, 0.9994], ["Ga", 0.0043, 0.0038, 0.0011], ["Ga", 0.1733, 0.3444, 0.0016], ["Ga", 0.3412, 0.6742, 0.0028], ["Ga", 0.3383, 0.1747, 0.0022], ["Ga", 0.5048, 0.5058, 0.998], ["Ga", 0.6727, 0.8372, 0.9982], ["Ga", 0.5038, 0.0074, 0.0004], ["Ga", 0.6732, 0.3403, 0.0019], ["Ga", 0.8423, 0.671, 0.9993], ["Ga", 0.846, 0.1767, 0.9999], ["N", 0.1733, 0.6744, 0.0143], ["N", 0.337, 0.0072, 0.0144], ["N", 0.1705, 0.1738, 0.0137], ["N", 0.3428, 0.5065, 0.0147], ["N", 0.5096, 0.8431, 0.0133], ["N", 0.5051, 0.3404, 0.0138], ["N", 0.6732, 0.6705, 0.0123], ["N", 0.8366, 0.0038, 0.0126], ["N", 0.6755, 0.1731, 0.013], ["N", 0.8402, 0.5044, 0.014], ["N", 0.0025, 0.8373, 0.014], ["N", 0.0077, 0.3417, 0.015], ["Ga", 0.1673, 0.6678, 0.0552], ["Ga", 0.3333, 0.0001, 0.0552], ["Ga", 0.167, 0.1676, 0.0553], ["Ga", 0.3351, 0.5006, 0.0554], ["Ga", 0.5021, 0.8351, 0.0549], ["Ga", 0.5006, 0.3349, 0.0552], ["Ga", 0.6675, 0.667, 0.054], ["Ga", 0.8331, 0.9999, 0.0545], ["Ga", 0.6681, 0.1673, 0.0547], ["Ga", 0.8346, 0.501, 0.0552], ["Ga", 0.0001, 0.8333, 0.055], ["Ga", 0.0009, 0.3345, 0.0556], ["N", 0.0, 0.5, 0.0685], ["N", 0.1667, 0.8333, 0.0685], ["N", 0.0, 0.0, 0.0685], ["N", 0.1667, 0.3333, 0.0685], ["N", 0.3333, 0.6667, 0.0685], ["N", 0.3333, 0.1667, 0.0685], ["N", 0.5, 0.5, 0.0685], ["N", 0.6667, 0.8333, 0.0685], ["N", 0.5, 0.0, 0.0685], ["N", 0.6667, 0.3333, 0.0685], ["N", 0.8333, 0.6667, 0.0685], ["N", 0.8333, 0.1667, 0.0685], ["Ga", 0.0, 0.5, 0.1099], ["Ga", 0.1667, 0.8333, 0.1099], ["Ga", 0.0, 0.0, 0.1099], ["Ga", 0.1667, 0.3333, 0.1099], ["Ga", 0.3333, 0.6667, 0.1099], ["Ga", 0.3333, 0.1667, 0.1099], ["Ga", 0.5, 0.5, 0.1099], ["Ga", 0.6667, 0.8333, 0.1099], ["Ga", 0.5, 0.0, 0.1099], ["Ga", 0.6667, 0.3333, 0.1099], ["Ga", 0.8333, 0.6667, 0.1099], ["Ga", 0.8333, 0.1667, 0.1099], ["N", 0.1667, 0.6667, 0.1235], ["N", 0.3333, 1.0, 0.1235], ["N", 0.1667, 0.1667, 0.1235], ["N", 0.3333, 0.5, 0.1235], ["N", 0.5, 0.8333, 0.1235], ["N", 0.5, 0.3333, 0.1235], ["N", 0.6667, 0.6667, 0.1235], ["N", 0.8333, 1.0, 0.1235], ["N", 0.6667, 0.1667, 0.1235], ["N", 0.8333, 0.5, 0.1235], ["N", 0.0, 0.8333, 0.1235], ["N", 1.0, 0.3333, 0.1235], ["Ga", 0.1667, 0.6667, 0.1649], ["Ga", 0.3333, 1.0, 0.1649], ["Ga", 0.1667, 0.1667, 0.1649], ["Ga", 0.3333, 0.5, 0.1649], ["Ga", 0.5, 0.8333, 0.1649], ["Ga", 0.5, 0.3333, 0.1649], ["Ga", 0.6667, 0.6667, 0.1649], ["Ga", 0.8333, 1.0, 0.1649], ["Ga", 0.6667, 0.1667, 0.1649], ["Ga", 0.8333, 0.5, 0.1649], ["Ga", 0.0, 0.8333, 0.1649], ["Ga", 1.0, 0.3333, 0.1649], ["N", 0.0, 0.5, 0.1784], ["N", 0.1667, 0.8333, 0.1784], ["N", 0.0, 0.0, 0.1784], ["N", 0.1667, 0.3333, 0.1784], ["N", 0.3333, 0.6667, 0.1784], ["N", 0.3333, 0.1667, 0.1784], ["N", 0.5, 0.5, 0.1784], ["N", 0.6667, 0.8333, 0.1784], ["N", 0.5, 0.0, 0.1784], ["N", 0.6667, 0.3333, 0.1784], ["N", 0.8333, 0.6667, 0.1784], ["N", 0.8333, 0.1667, 0.1784], ["Ga", 0.0, 0.5, 0.2199], ["Ga", 0.1667, 0.8333, 0.2199], ["Ga", 0.0, 0.0, 0.2199], ["Ga", 0.1667, 0.3333, 0.2199], ["Ga", 0.3333, 0.6667, 0.2199], ["Ga", 0.3333, 0.1667, 0.2199], ["Ga", 0.5, 0.5, 0.2199], ["Ga", 0.6667, 0.8333, 0.2199], ["Ga", 0.5, 0.0, 0.2199], ["Ga", 0.6667, 0.3333, 0.2199], ["Ga", 0.8333, 0.6667, 0.2199], ["Ga", 0.8333, 0.1667, 0.2199], ["N", 0.1667, 0.6667, 0.2334], ["N", 0.3333, 1.0, 0.2334], ["N", 0.1667, 0.1667, 0.2334], ["N", 0.3333, 0.5, 0.2334], ["N", 0.5, 0.8333, 0.2334], ["N", 0.5, 0.3333, 0.2334], ["N", 0.6667, 0.6667, 0.2334], ["N", 0.8333, 1.0, 0.2334], ["N", 0.6667, 0.1667, 0.2334], ["N", 0.8333, 0.5, 0.2334], ["N", 0.0, 0.8333, 0.2334], ["N", 1.0, 0.3333, 0.2334], ["H", 0.3333, 1.0, 0.255], ["H", 0.1667, 0.1667, 0.255], ["H", 0.3333, 0.5, 0.255], ["H", 0.5, 0.8333, 0.255], ["H", 0.6667, 0.6667, 0.255], ["H", 0.6667, 0.1667, 0.255], ["H", 0.8333, 0.5, 0.255], ["H", 0.0, 0.8333, 0.255], ["H", 1.0, 0.3333, 0.255], ["Al", 0.7305, 0.883, 0.9227], ["Al", 0.3104, 0.9771, 0.7], ["O", 0.7047, 0.5118, 0.9095], ["O", 0.7954, 0.6136, 0.7214], ["O", 0.5069, 0.7142, 0.6742], ["Ca", 0.0158, 0.9275, 0.8438], ["Al", 0.7076, 0.1207, 0.8499], ["Al", 0.1725, 0.0116, 0.9478], ["O", 0.5841, 0.4753, 0.6773], ["Al", 0.5069, 0.1884, 0.948], ["Al", 0.1787, 0.4639, 0.7869], ["O", 0.0501, 0.5525, 0.8551], ["Al", 0.6345, 0.3483, 0.8219], ["Al", 0.6759, 0.1303, 0.6463], ["O", 0.8593, 0.4602, 0.7565], ["O", 0.1542, 0.0673, 0.7513], ["N", 0.5093, 0.5069, 0.9565], ["O", 0.3468, 0.8686, 0.6779], ["O", 0.4286, 0.1341, 0.6798], ["Al", 0.323, 0.3605, 0.9404], ["O", 0.8817, 0.9168, 0.7272], ["O", 0.9773, 0.9549, 0.6368], ["Al", 0.6145, 0.0904, 0.7902], ["Al", 0.4759, 0.6886, 0.711], ["Al", 0.0472, 0.3868, 0.8661], ["O", 0.1862, 0.2724, 0.7025], ["O", 0.3165, 0.5397, 0.713], ["O", 0.4906, 0.5383, 0.6311], ["Al", 0.1929, 0.5335, 0.9448], ["N", 0.5028, 0.9995, 0.6322], ["Al", 0.2323, 0.1598, 0.8959], ["Al", 0.4013, 0.5011, 0.8348], ["N", 0.0698, 0.1364, 0.8141], ["Al", 0.1631, 0.1781, 0.7784], ["Ca", 0.2699, 0.7328, 0.823], ["O", 0.0459, 0.7941, 0.7452], ["O", 0.2171, 0.3998, 0.8612], ["O", 0.6879, 0.8279, 0.6314], ["O", 0.4374, 0.9303, 0.7885], ["Al", 0.485, 0.7852, 0.8772], ["O", 0.379, 0.3378, 0.9021], ["Al", 0.0216, 0.2583, 0.6973], ["O", 0.1943, 0.3773, 0.9626], ["O", 0.8656, 0.6865, 0.8587], ["N", 0.691, 0.3159, 0.644], ["O", 0.4685, 0.616, 0.8657], ["Al", 0.7784, 0.7574, 0.7117], ["Al", 0.643, 0.6541, 0.6508], ["O", 0.3282, 0.6877, 0.6359], ["O", 0.9941, 0.6729, 0.9067], ["Al", 0.0323, 0.8425, 0.658], ["O", 0.3401, 0.1875, 0.9597], ["Al", 0.9376, 0.1886, 0.8174], ["O", 0.4528, 0.3774, 0.7316], ["Ca", 0.8076, 0.2644, 0.9254], ["O", 0.8159, 0.8069, 0.9071], ["Al", 0.9997, 0.3334, 0.6404], ["O", 0.9931, 0.3486, 0.8004], ["O", 0.4931, 0.0369, 0.9626], ["Al", 0.9543, 0.6281, 0.8375], ["O", 0.3191, 0.5575, 0.8118], ["O", 0.7444, 0.0954, 0.8135], ["O", 0.1463, 0.3193, 0.6304], ["O", 0.1211, 0.5938, 0.7858], ["O", 0.0335, 0.5238, 0.9617], ["Al", 0.6122, 0.4917, 0.7149], ["O", 0.0427, 0.4324, 0.9018], ["O", 0.6004, 0.2407, 0.7932], ["O", 0.1965, 0.6751, 0.9257], ["O", 0.5662, 0.1853, 0.9146], ["Al", 0.8393, 0.6729, 0.8954], ["O", 0.1805, 0.8728, 0.6344], ["N", 0.131, 0.9436, 0.6907], ["O", 0.5991, 0.9529, 0.8637], ["Al", 0.9376, 0.4675, 0.7888], ["O", 0.6726, 0.3392, 0.7087], ["Al", 0.1226, 0.6265, 0.8913], ["O", 0.5083, 0.835, 0.7293], ["Ca", 0.5621, 0.328, 0.8824], ["O", 0.2394, 0.0259, 0.9137], ["Al", 0.8428, 0.3745, 0.7218], ["O", 0.356, 0.9852, 0.7361], ["Al", 0.2786, 0.2081, 0.8282], ["Al", 0.4913, 0.6666, 0.9441], ["Al", 0.8407, 0.5119, 0.6447], ["Al", 0.3561, 0.0165, 0.6464], ["O", 0.5428, 0.7908, 0.9131], ["Al", 0.5778, 0.3078, 0.6749], ["Al", 0.3461, 0.4718, 0.8877], ["O", 0.0871, 0.7875, 0.8224], ["Ca", 0.1976, 0.9111, 0.7788], ["Al", 0.4706, 0.9342, 0.7505], ["O", 0.8426, 0.1764, 0.6302], ["O", 0.6046, 0.6537, 0.7219], ["Ca", 0.3616, 0.8982, 0.925], ["O", 0.0619, 0.3967, 0.6738], ["O", 0.6552, 0.2492, 0.8501], ["O", 0.8355, 0.0628, 0.9189], ["O", 0.9395, 0.1002, 0.6778], ["Al", 0.0536, 0.9421, 0.7262], ["O", 0.6597, 0.813, 0.9586], ["O", 0.7854, 0.7887, 0.6749], ["Al", 0.8164, 0.9535, 0.6571], ["O", 0.3287, 0.5221, 0.9216], ["Ca", 0.1638, 0.1453, 0.6631], ["O", 0.67, 0.9975, 0.6701], ["O", 0.6529, 0.3463, 0.9617], ["O", 0.2201, 0.1162, 0.8605], ["O", 0.332, 0.154, 0.6323], ["Al", 0.2937, 0.3862, 0.7299], ["Al", 0.9841, 0.1394, 0.9413], ["N", 0.4662, 0.3748, 0.8343], ["O", 0.7595, 0.6021, 0.6291], ["Ca", 0.14, 0.636, 0.6747], ["Ca", 0.743, 0.0205, 0.7188], ["O", 0.1431, 0.2083, 0.9211], ["O", 0.0284, 0.0283, 0.9615], ["O", 0.6391, 0.0834, 0.7541], ["O", 0.959, 0.6624, 0.6633], ["O", 0.8493, 0.6356, 0.9602], ["O", 0.8288, 0.4881, 0.8154], ["O", 0.976, 0.4772, 0.6296], ["O", 0.9902, 0.5353, 0.711], ["O", 0.9007, 0.209, 0.9628], ["Ca", 0.4554, 0.2118, 0.756], ["Al", 0.0393, 0.6796, 0.9441], ["Ca", 0.3213, 0.4904, 0.6621], ["Al", 0.4743, 0.8417, 0.6562], ["N", 0.1583, 0.8512, 0.9605], ["Al", 0.9465, 0.6242, 0.7351], ["O", 0.8928, 0.2491, 0.7202], ["O", 0.3061, 0.7444, 0.8754], ["N", 0.2132, 0.3519, 0.765], ["Al", 0.6791, 0.5119, 0.9461], ["O", 0.354, 0.6673, 0.9641], ["O", 0.9039, 0.224, 0.8545], ["O", 0.2995, 0.1454, 0.7956]]}, "structure_after_r2scan": {"lattice_angstrom": [[9.567, 5.524, 0.0], [-9.567, 5.524, 0.0], [0.0, 0.0, 47.251]], "sites_fractional": [["Ga", 0.997, 0.4984, 0.5903], ["Ga", 0.1647, 0.8327, 0.5947], ["Ga", 0.9935, 0.9878, 0.5965], ["Ga", 0.1655, 0.3271, 0.5916], ["Ga", 0.3307, 0.6648, 0.5966], ["Ga", 0.3302, 0.1622, 0.5939], ["Ga", 0.4957, 0.5, 0.5939], ["Ga", 0.6634, 0.828, 0.5929], ["Ga", 0.4954, 0.9928, 0.5926], ["Ga", 0.6605, 0.3252, 0.5982], ["Ga", 0.8189, 0.6566, 0.5923], ["Ga", 0.8306, 0.1625, 0.5899], ["N", 0.1654, 0.6669, 0.5808], ["N", 0.3295, 0.9958, 0.5794], ["N", 0.1595, 0.1556, 0.5807], ["N", 0.3277, 0.498, 0.58], ["N", 0.4968, 0.827, 0.5799], ["N", 0.4995, 0.3316, 0.5819], ["N", 0.6604, 0.6634, 0.5783], ["N", 0.8335, 0.9956, 0.5803], ["N", 0.6631, 0.165, 0.5802], ["N", 0.8246, 0.4909, 0.5803], ["N", 0.9928, 0.8238, 0.5813], ["N", 0.9986, 0.3305, 0.5788], ["Ga", 0.1682, 0.6681, 0.5393], ["Ga", 0.3327, 0.9995, 0.5388], ["Ga", 0.1655, 0.1643, 0.5392], ["Ga", 0.3333, 0.5011, 0.5391], ["Ga", 0.4993, 0.8319, 0.5391], ["Ga", 0.5009, 0.3335, 0.54], ["Ga", 0.6656, 0.6663, 0.5381], ["Ga", 0.8339, 0.9986, 0.5389], ["Ga", 0.6654, 0.1675, 0.5389], ["Ga", 0.8308, 0.498, 0.5389], ["Ga", 0.9995, 0.8324, 0.5395], ["Ga", 0.0005, 0.3333, 0.5379], ["N", 0.0, 0.5, 0.5253], ["N", 0.1667, 0.8333, 0.5253], ["N", 0.0, 0.0, 0.5253], ["N", 0.1667, 0.3333, 0.5253], ["N", 0.3333, 0.6667, 0.5253], ["N", 0.3333, 0.1667, 0.5253], ["N", 0.5, 0.5, 0.5253], ["N", 0.6667, 0.8333, 0.5253], ["N", 0.5, 0.0, 0.5253], ["N", 0.6667, 0.3333, 0.5253], ["N", 0.8333, 0.6667, 0.5253], ["N", 0.8333, 0.1667, 0.5253], ["Ga", 0.0, 0.5, 0.4839], ["Ga", 0.1667, 0.8333, 0.4839], ["Ga", 0.0, 0.0, 0.4839], ["Ga", 0.1667, 0.3333, 0.4839], ["Ga", 0.3333, 0.6667, 0.4839], ["Ga", 0.3333, 0.1667, 0.4839], ["Ga", 0.5, 0.5, 0.4839], ["Ga", 0.6667, 0.8333, 0.4839], ["Ga", 0.5, 0.0, 0.4839], ["Ga", 0.6667, 0.3333, 0.4839], ["Ga", 0.8333, 0.6667, 0.4839], ["Ga", 0.8333, 0.1667, 0.4839], ["N", 0.1667, 0.6667, 0.4703], ["N", 0.3333, 1.0, 0.4703], ["N", 0.1667, 0.1667, 0.4703], ["N", 0.3333, 0.5, 0.4703], ["N", 0.5, 0.8333, 0.4703], ["N", 0.5, 0.3333, 0.4703], ["N", 0.6667, 0.6667, 0.4703], ["N", 0.8333, 1.0, 0.4703], ["N", 0.6667, 0.1667, 0.4703], ["N", 0.8333, 0.5, 0.4703], ["N", 0.0, 0.8333, 0.4703], ["N", 1.0, 0.3333, 0.4703], ["Ga", 0.1667, 0.6667, 0.4289], ["Ga", 0.3333, 1.0, 0.4289], ["Ga", 0.1667, 0.1667, 0.4289], ["Ga", 0.3333, 0.5, 0.4289], ["Ga", 0.5, 0.8333, 0.4289], ["Ga", 0.5, 0.3333, 0.4289], ["Ga", 0.6667, 0.6667, 0.4289], ["Ga", 0.8333, 1.0, 0.4289], ["Ga", 0.6667, 0.1667, 0.4289], ["Ga", 0.8333, 0.5, 0.4289], ["Ga", 0.0, 0.8333, 0.4289], ["Ga", 1.0, 0.3333, 0.4289], ["N", 0.0, 0.5, 0.4154], ["N", 0.1667, 0.8333, 0.4154], ["N", 0.0, 0.0, 0.4154], ["N", 0.1667, 0.3333, 0.4154], ["N", 0.3333, 0.6667, 0.4154], ["N", 0.3333, 0.1667, 0.4154], ["N", 0.5, 0.5, 0.4154], ["N", 0.6667, 0.8333, 0.4154], ["N", 0.5, 0.0, 0.4154], ["N", 0.6667, 0.3333, 0.4154], ["N", 0.8333, 0.6667, 0.4154], ["N", 0.8333, 0.1667, 0.4154], ["Ga", 0.0, 0.5, 0.3739], ["Ga", 0.1667, 0.8333, 0.3739], ["Ga", 0.0, 0.0, 0.3739], ["Ga", 0.1667, 0.3333, 0.3739], ["Ga", 0.3333, 0.6667, 0.3739], ["Ga", 0.3333, 0.1667, 0.3739], ["Ga", 0.5, 0.5, 0.3739], ["Ga", 0.6667, 0.8333, 0.3739], ["Ga", 0.5, 0.0, 0.3739], ["Ga", 0.6667, 0.3333, 0.3739], ["Ga", 0.8333, 0.6667, 0.3739], ["Ga", 0.8333, 0.1667, 0.3739], ["N", 0.1667, 0.6667, 0.3604], ["N", 0.3333, 1.0, 0.3604], ["N", 0.1667, 0.1667, 0.3604], ["N", 0.3333, 0.5, 0.3604], ["N", 0.5, 0.8333, 0.3604], ["N", 0.5, 0.3333, 0.3604], ["N", 0.6667, 0.6667, 0.3604], ["N", 0.8333, 1.0, 0.3604], ["N", 0.6667, 0.1667, 0.3604], ["N", 0.8333, 0.5, 0.3604], ["N", 0.0, 0.8333, 0.3604], ["N", 1.0, 0.3333, 0.3604], ["H", 0.3333, 1.0, 0.3388], ["H", 0.1667, 0.1667, 0.3388], ["H", 0.3333, 0.5, 0.3388], ["H", 0.5, 0.8333, 0.3388], ["H", 0.6667, 0.6667, 0.3388], ["H", 0.6667, 0.1667, 0.3388], ["H", 0.8333, 0.5, 0.3388], ["H", 0.0, 0.8333, 0.3388], ["H", 1.0, 0.3333, 0.3388], ["Ga", 0.0054, 0.5041, 0.0011], ["Ga", 0.1701, 0.8382, 0.9992], ["Ga", 0.0013, 0.0018, 0.001], ["Ga", 0.1709, 0.3425, 0.0014], ["Ga", 0.3389, 0.6724, 0.0026], ["Ga", 0.3356, 0.1725, 0.0019], ["Ga", 0.5019, 0.5036, 0.9976], ["Ga", 0.6698, 0.835, 0.998], ["Ga", 0.5013, 0.0053, 0.0001], ["Ga", 0.6709, 0.3385, 0.0016], ["Ga", 0.8399, 0.6693, 0.9991], ["Ga", 0.8436, 0.1751, 0.9997], ["N", 0.1715, 0.6729, 0.0143], ["N", 0.335, 0.0057, 0.0143], ["N", 0.1684, 0.172, 0.0136], ["N", 0.3406, 0.5049, 0.0146], ["N", 0.5074, 0.8414, 0.0132], ["N", 0.5028, 0.3384, 0.0137], ["N", 0.6709, 0.6688, 0.0121], ["N", 0.834, 0.0019, 0.0125], ["N", 0.6733, 0.1717, 0.0129], ["N", 0.8378, 0.5028, 0.0139], ["N", 0.0002, 0.8357, 0.0139], ["N", 0.0057, 0.34, 0.015], ["Ga", 0.1672, 0.6678, 0.0552], ["Ga", 0.333, 0.0, 0.0551], ["Ga", 0.1668, 0.1675, 0.0552], ["Ga", 0.3349, 0.5004, 0.0553], ["Ga", 0.5018, 0.8349, 0.0548], ["Ga", 0.5002, 0.3348, 0.0551], ["Ga", 0.6672, 0.6667, 0.0539], ["Ga", 0.8327, 0.9997, 0.0544], ["Ga", 0.6678, 0.1672, 0.0546], ["Ga", 0.8343, 0.5008, 0.0551], ["Ga", 0.9997, 0.833, 0.0549], ["Ga", 0.0007, 0.3344, 0.0555], ["N", 0.0, 0.5, 0.0685], ["N", 0.1667, 0.8333, 0.0685], ["N", 0.0, 0.0, 0.0685], ["N", 0.1667, 0.3333, 0.0685], ["N", 0.3333, 0.6667, 0.0685], ["N", 0.3333, 0.1667, 0.0685], ["N", 0.5, 0.5, 0.0685], ["N", 0.6667, 0.8333, 0.0685], ["N", 0.5, 0.0, 0.0685], ["N", 0.6667, 0.3333, 0.0685], ["N", 0.8333, 0.6667, 0.0685], ["N", 0.8333, 0.1667, 0.0685], ["Ga", 0.0, 0.5, 0.1099], ["Ga", 0.1667, 0.8333, 0.1099], ["Ga", 0.0, 0.0, 0.1099], ["Ga", 0.1667, 0.3333, 0.1099], ["Ga", 0.3333, 0.6667, 0.1099], ["Ga", 0.3333, 0.1667, 0.1099], ["Ga", 0.5, 0.5, 0.1099], ["Ga", 0.6667, 0.8333, 0.1099], ["Ga", 0.5, 0.0, 0.1099], ["Ga", 0.6667, 0.3333, 0.1099], ["Ga", 0.8333, 0.6667, 0.1099], ["Ga", 0.8333, 0.1667, 0.1099], ["N", 0.1667, 0.6667, 0.1235], ["N", 0.3333, 1.0, 0.1235], ["N", 0.1667, 0.1667, 0.1235], ["N", 0.3333, 0.5, 0.1235], ["N", 0.5, 0.8333, 0.1235], ["N", 0.5, 0.3333, 0.1235], ["N", 0.6667, 0.6667, 0.1235], ["N", 0.8333, 1.0, 0.1235], ["N", 0.6667, 0.1667, 0.1235], ["N", 0.8333, 0.5, 0.1235], ["N", 0.0, 0.8333, 0.1235], ["N", 1.0, 0.3333, 0.1235], ["Ga", 0.1667, 0.6667, 0.1649], ["Ga", 0.3333, 1.0, 0.1649], ["Ga", 0.1667, 0.1667, 0.1649], ["Ga", 0.3333, 0.5, 0.1649], ["Ga", 0.5, 0.8333, 0.1649], ["Ga", 0.5, 0.3333, 0.1649], ["Ga", 0.6667, 0.6667, 0.1649], ["Ga", 0.8333, 1.0, 0.1649], ["Ga", 0.6667, 0.1667, 0.1649], ["Ga", 0.8333, 0.5, 0.1649], ["Ga", 0.0, 0.8333, 0.1649], ["Ga", 1.0, 0.3333, 0.1649], ["N", 0.0, 0.5, 0.1784], ["N", 0.1667, 0.8333, 0.1784], ["N", 0.0, 0.0, 0.1784], ["N", 0.1667, 0.3333, 0.1784], ["N", 0.3333, 0.6667, 0.1784], ["N", 0.3333, 0.1667, 0.1784], ["N", 0.5, 0.5, 0.1784], ["N", 0.6667, 0.8333, 0.1784], ["N", 0.5, 0.0, 0.1784], ["N", 0.6667, 0.3333, 0.1784], ["N", 0.8333, 0.6667, 0.1784], ["N", 0.8333, 0.1667, 0.1784], ["Ga", 0.0, 0.5, 0.2199], ["Ga", 0.1667, 0.8333, 0.2199], ["Ga", 0.0, 0.0, 0.2199], ["Ga", 0.1667, 0.3333, 0.2199], ["Ga", 0.3333, 0.6667, 0.2199], ["Ga", 0.3333, 0.1667, 0.2199], ["Ga", 0.5, 0.5, 0.2199], ["Ga", 0.6667, 0.8333, 0.2199], ["Ga", 0.5, 0.0, 0.2199], ["Ga", 0.6667, 0.3333, 0.2199], ["Ga", 0.8333, 0.6667, 0.2199], ["Ga", 0.8333, 0.1667, 0.2199], ["N", 0.1667, 0.6667, 0.2334], ["N", 0.3333, 1.0, 0.2334], ["N", 0.1667, 0.1667, 0.2334], ["N", 0.3333, 0.5, 0.2334], ["N", 0.5, 0.8333, 0.2334], ["N", 0.5, 0.3333, 0.2334], ["N", 0.6667, 0.6667, 0.2334], ["N", 0.8333, 1.0, 0.2334], ["N", 0.6667, 0.1667, 0.2334], ["N", 0.8333, 0.5, 0.2334], ["N", 0.0, 0.8333, 0.2334], ["N", 1.0, 0.3333, 0.2334], ["H", 0.3333, 1.0, 0.255], ["H", 0.1667, 0.1667, 0.255], ["H", 0.3333, 0.5, 0.255], ["H", 0.5, 0.8333, 0.255], ["H", 0.6667, 0.6667, 0.255], ["H", 0.6667, 0.1667, 0.255], ["H", 0.8333, 0.5, 0.255], ["H", 0.0, 0.8333, 0.255], ["H", 1.0, 0.3333, 0.255], ["Al", 0.722, 0.8769, 0.9226], ["Al", 0.3036, 0.9719, 0.6999], ["O", 0.6997, 0.5047, 0.9095], ["O", 0.783, 0.6038, 0.7218], ["O", 0.4974, 0.7086, 0.6746], ["Ca", 0.0049, 0.9194, 0.8432], ["Al", 0.6936, 0.1112, 0.8499], ["Al", 0.1669, 0.0075, 0.9477], ["O", 0.5762, 0.4691, 0.6771], ["Al", 0.5015, 0.1842, 0.9479], ["Al", 0.167, 0.4536, 0.7874], ["O", 0.0369, 0.544, 0.8554], ["Al", 0.62, 0.3386, 0.8216], ["Al", 0.6715, 0.1253, 0.6466], ["O", 0.8463, 0.4489, 0.7572], ["O", 0.1408, 0.0574, 0.7514], ["N", 0.5034, 0.5021, 0.9559], ["O", 0.3402, 0.8644, 0.6774], ["O", 0.4217, 0.1282, 0.6797], ["Al", 0.3156, 0.3568, 0.9398], ["O", 0.8711, 0.9067, 0.7269], ["O", 0.9714, 0.9464, 0.6367], ["Al", 0.6018, 0.0822, 0.7902], ["Al", 0.4637, 0.6799, 0.7112], ["Al", 0.0306, 0.3768, 0.8667], ["O", 0.1742, 0.2631, 0.7029], ["O", 0.303, 0.5318, 0.7125], ["O", 0.4862, 0.5325, 0.6309], ["Al", 0.1881, 0.5309, 0.9451], ["N", 0.4991, 0.9955, 0.6321], ["Al", 0.2222, 0.1545, 0.8956], ["Al", 0.4019, 0.4983, 0.8334], ["N", 0.0564, 0.1266, 0.8142], ["Al", 0.1479, 0.168, 0.7785], ["Ca", 0.2579, 0.724, 0.823], ["O", 0.0346, 0.7839, 0.745], ["O", 0.1966, 0.3873, 0.8625], ["O", 0.6816, 0.8213, 0.6314], ["O", 0.4249, 0.9221, 0.7886], ["Al", 0.4733, 0.7761, 0.877], ["O", 0.3695, 0.3325, 0.9018], ["Al", 0.0103, 0.2489, 0.6973], ["O", 0.1897, 0.3743, 0.9625], ["O", 0.8544, 0.6795, 0.8588], ["N", 0.6862, 0.3109, 0.6442], ["O", 0.4559, 0.6065, 0.8651], ["Al", 0.7664, 0.747, 0.7117], ["Al", 0.6381, 0.6453, 0.6508], ["O", 0.3265, 0.6844, 0.6352], ["O", 0.9881, 0.671, 0.9067], ["Al", 0.0314, 0.8372, 0.6578], ["O", 0.3349, 0.1822, 0.9596], ["Al", 0.924, 0.1785, 0.8179], ["O", 0.4393, 0.3691, 0.7313], ["Ca", 0.7994, 0.2583, 0.9249], ["O", 0.8062, 0.7993, 0.9074], ["Al", 0.9939, 0.3276, 0.6407], ["O", 0.9809, 0.339, 0.801], ["O", 0.4891, 0.0333, 0.9624], ["Al", 0.942, 0.6193, 0.8376], ["O", 0.3098, 0.5488, 0.8119], ["O", 0.7308, 0.086, 0.8135], ["O", 0.1415, 0.3163, 0.6303], ["O", 0.1094, 0.5835, 0.786], ["O", 0.0301, 0.5222, 0.9621], ["Al", 0.6002, 0.4816, 0.7151], ["O", 0.0249, 0.4248, 0.9022], ["O", 0.5873, 0.2323, 0.7928], ["O", 0.1893, 0.6695, 0.9254], ["O", 0.5571, 0.1793, 0.9143], ["Al", 0.832, 0.6675, 0.8955], ["O", 0.1774, 0.8707, 0.6338], ["N", 0.1244, 0.9369, 0.6907], ["O", 0.5861, 0.9427, 0.8634], ["Al", 0.9257, 0.4575, 0.7894], ["O", 0.6607, 0.3315, 0.709], ["Al", 0.1119, 0.6191, 0.8914], ["O", 0.4945, 0.8253, 0.7295], ["Ca", 0.5531, 0.3223, 0.8823], ["O", 0.2308, 0.0215, 0.9135], ["Al", 0.8279, 0.3621, 0.7226], ["O", 0.3454, 0.9782, 0.736], ["Al", 0.2662, 0.2006, 0.8281], ["Al", 0.4844, 0.6612, 0.9437], ["Al", 0.8376, 0.5063, 0.645], ["Al", 0.3515, 0.0111, 0.6464], ["O", 0.5349, 0.7829, 0.9127], ["Al", 0.5706, 0.3018, 0.6748], ["Al", 0.3312, 0.4632, 0.8871], ["O", 0.0745, 0.7776, 0.8222], ["Ca", 0.1844, 0.9015, 0.7789], ["Al", 0.4586, 0.9263, 0.7506], ["O", 0.8371, 0.1715, 0.63], ["O", 0.5923, 0.6445, 0.7219], ["Ca", 0.3543, 0.8951, 0.9241], ["O", 0.0518, 0.3888, 0.6741], ["O", 0.6391, 0.238, 0.8497], ["O", 0.8272, 0.0564, 0.9187], ["O", 0.9329, 0.0933, 0.6771], ["Al", 0.0435, 0.9328, 0.7261], ["O", 0.6521, 0.809, 0.9585], ["O", 0.775, 0.7789, 0.6751], ["Al", 0.8092, 0.9443, 0.6574], ["O", 0.32, 0.5167, 0.9212], ["Ca", 0.1586, 0.1408, 0.6634], ["O", 0.6636, 0.9904, 0.67], ["O", 0.6481, 0.342, 0.9615], ["O", 0.2093, 0.1089, 0.8605], ["O", 0.3278, 0.1492, 0.6322], ["Al", 0.2805, 0.3787, 0.7301], ["Al", 0.9758, 0.1332, 0.941], ["N", 0.4574, 0.3668, 0.8336], ["O", 0.7563, 0.5965, 0.6291], ["Ca", 0.134, 0.6273, 0.6782], ["Ca", 0.7298, 0.0087, 0.7191], ["O", 0.1341, 0.2037, 0.9209], ["O", 0.0225, 0.024, 0.9614], ["O", 0.6279, 0.0739, 0.7542], ["O", 0.9583, 0.6574, 0.663], ["O", 0.8439, 0.6318, 0.9601], ["O", 0.816, 0.4792, 0.8157], ["O", 0.9699, 0.4699, 0.6293], ["O", 0.9744, 0.5228, 0.7116], ["O", 0.8945, 0.2046, 0.9625], ["Ca", 0.4371, 0.203, 0.7565], ["Al", 0.0346, 0.6761, 0.944], ["Ca", 0.3164, 0.4885, 0.6613], ["Al", 0.4687, 0.8365, 0.6561], ["N", 0.1546, 0.8477, 0.9603], ["Al", 0.9325, 0.6127, 0.7358], ["O", 0.8781, 0.2371, 0.7196], ["O", 0.2948, 0.7348, 0.8753], ["N", 0.1998, 0.3422, 0.7651], ["Al", 0.6742, 0.5075, 0.9459], ["O", 0.3489, 0.6637, 0.9639], ["O", 0.8877, 0.2149, 0.8549], ["O", 0.2848, 0.1348, 0.7959]]}, "definitions": "The barrier for holes is the channel's valence edge less the insulator's, and that for electrons is the insulator's conduction edge less the channel's. By our own rule, the glass's valence edge passes over one filled level for every 20 anions, which in oxides usually puts it 0.2 to 0.7 eV under the highest, and with nitrogen can put it further. Its conduction edge passes over up to as many empty levels that are spread over fewer than ten atoms.", "run_times": ["r²SCAN and HSE06 on the channel's crystal (4 atoms): 11 s on 16 vCPUs (Intel Xeon).", "melt, quench and vibrations of the glass with PET-MAD, 6 runs (126 atoms): 2,311 to 3,061 s each on 4 vCPUs (AMD EPYC).", "r²SCAN relaxation of the glass in the DFT code, 6 runs (126 atoms): 207 to 942 s each on 16 vCPUs (Intel Xeon).", "levels of the glass in the DFT code, once with HSE06 and twice with dielectric-dependent PBE0, 6 runs (126 atoms): 254 to 383 s each on 16 vCPUs (Intel Xeon).", "melt and quench of the insulator on the channel with PET-MAD, 10 runs (305 atoms): 667 to 3,592 s each on 16 vCPUs (AMD EPYC, Intel Xeon).", "r²SCAN relaxation of the stack in the DFT code, 10 runs (395 atoms): 414 to 1,340 s each on 16 vCPUs (Intel Xeon)."]}